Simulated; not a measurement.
{"formula": "LaYAsTe", "space_group": "R3m", "property": "relaxed structure and formation energy", "method": {"name": "r²SCAN+rVV10", "program": "dft"}, "notes": ["A learned potential took the relaxation's first steps, and DFT finished it. No distortion of lower symmetry was looked for, except any that an order of spins or orbitals brings, so the crystal may be unstable against one.", "The values with spin–orbit coupling rest on a further run, with no atom moved. All the others leave it out.", "The hull is built from a list of measured and predicted phases of these elements, in the same method. Most of those were relaxed by a learned potential and then loosely by DFT, which in a few left the potential's cell as it was.", "In our tests the cohesive energies of 22 transition metals missed by 0.4 eV per atom on average, and a compound carries its elements' errors in proportion.", "The states at the Fermi level are averaged over about 0.1 eV.", "Our list of phases has no other structure of this formula, so none was compared."], "values": {"formation_energy_eV_per_atom": -1.836, "energy_above_hull_meV_per_atom": 13, "cohesive_energy_eV_per_atom": 5.37, "band_gap_eV": 0.0, "states_at_fermi_level_per_eV_per_atom": 0.41, "unenhanced_sommerfeld_coefficient_mJ_per_K2_per_mol_of_atoms": 0.97, "density_g_per_cm3": 6.16, "volume_Å3_per_atom": 28.99, "magnetic_order": "none", "formation_energy_with_spin_orbit_eV_per_atom": -1.833, "band_gap_with_spin_orbit_eV": 0.0, "states_at_fermi_level_with_spin_orbit_per_eV_per_atom": 0.41, "dimensions_of_bonding": 3, "is_polar": true, "nearest_neighbours_Å": {"Y–As": 2.89, "La–As": 3.02, "Y–Te": 3.13}, "neighbours": {"La": "3 As at 3.02 Å and 3 Te at 3.27 Å [LaAs₃Te₃ octahedron, angles 82 to 93°]", "Y": "3 As at 2.89 Å and 3 Te at 3.13 Å [YAs₃Te₃ octahedron, angles 87 to 96°]", "As": "3 Y at 2.89 Å and 3 La at 3.02 Å", "Te": "3 Y at 3.13 Å and 3 La at 3.27 Å"}, "lowest_mixture_of_other_formulas": [{"formula": "Y4As3Te", "space_group": "P6_3/mmc", "share_of_atoms": 0.5, "formation_energy_eV_per_atom": -1.823, "structure_is_by_analogy": true}, {"formula": "La3AsTe2", "space_group": "C2/m", "share_of_atoms": 0.375, "formation_energy_eV_per_atom": -1.887, "structure_is_from": "Alexandria"}, {"formula": "LaTe", "space_group": "Fm-3m", "share_of_atoms": 0.125, "formation_energy_eV_per_atom": -1.842, "structure_is_from": "the Materials Project"}], "energy_above_that_mixture_meV_per_atom": 13}, "structure": {"cell": {"a": 4.297, "c": 21.761}, "sites": [["La", "3a", 0, 0, 0], ["Y", "3a", 0, 0, 0.4808], ["As", "3a", 0, 0, 0.7457], ["Te", "3a", 0, 0, 0.2354]], "relaxed_in": "r²SCAN+rVV10", "before_relaxation": {"source": "a calculated one from the Alexandria database", "space_group": "R3m", "cell": {"a": 4.315, "c": 21.849}, "sites": [["La", "3a", 0, 0, 0], ["Y", "3a", 0, 0, 0.4806], ["As", "3a", 0, 0, 0.7452], ["Te", "3a", 0, 0, 0.2356]]}}, "notes_on_the_results": {"notes": ["Through its 3 As and 3 Te, La shares edges with 6 La and 6 Y, and corners with 6 Y. Through its 3 As and 3 Te, Y shares edges with 6 La and 6 Y, and corners with 6 La.", "The formation energy is relative to double hcp La, hcp Y (ferromagnetic in r²SCAN+rVV10, unlike the real metal; the moments lower that metal by about 40 meV per Y atom), grey As and trigonal Te.", "No lower state came from starting with parallel or opposed spins."], "on_the_method": {"known_error": "On compounds with a large volume per atom in our tests, it missed measured formation enthalpies by 0.06 eV per atom and volumes by 1.7% on average. Its competing phases and elements may have used any of our builds. Put on one zero, their energies agreed within 0.13 meV per atom in nine of ten, but about one magnetic run in fifty ended in another state."}}, "run_times": {"relaxation_and_ground_state": ["The learned potential PET-MAD, first guess at the structure, which DFT may not use (4 atoms): 9 s on 4 vCPUs (AMD EPYC).", "r²SCAN+rVV10 single point, 6 runs: from 8 s (4 atoms, 256 k-points, light settings) to 18 s (8 atoms, 128 k-points, spin-polarised, light settings) on 4 vCPUs (AMD EPYC), summing to 76 s.", "r²SCAN+rVV10 single point, 2 runs (8 atoms, 128 k-points, spin-polarised, light settings): 10 to 11 s each on 16 vCPUs (AMD EPYC).", "r²SCAN+rVV10 relaxation (4 atoms, 392 k-points, 6 steps): 22 s on 4 vCPUs (AMD EPYC).", "r²SCAN+rVV10 relaxation (4 atoms, 2,048 k-points, 5 steps): 19 s on 16 vCPUs (AMD EPYC).", "r²SCAN+rVV10 single point with band energies (4 atoms, 400 k-points, bands at 229 k-points): 18 s on 4 vCPUs (AMD EPYC).", "r²SCAN+rVV10 single point with density of states (4 atoms, 1,323 k-points): 25 s on 4 vCPUs (AMD EPYC).", "r²SCAN+rVV10+SOC single point with density of states (4 atoms, 1,323 k-points): 21 s on 16 vCPUs (AMD EPYC).", "Together these used 26 vCPU-minutes."]}}